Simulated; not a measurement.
{"formula": "Sr6ZnN", "space_group": "C2/m", "property": "plasma frequency and Fermi velocity", "method": {"name": "r²SCAN+rVV10", "program": "The DFT code and BoltzTraP2 26.3.1", "known_error": "In our tests on 28 metals, its plasma frequencies missed the measured ones by 13% in the median and were mostly too high, most of all in the magnets Fe and FeSn, at 1.7 and 2.6 times the measured."}, "notes": ["BoltzTraP2 interpolated the bands from 1369 irreducible k-points. The sums over the Fermi surface are at 300 K, without spin–orbit coupling. The plasma frequency is Drude's, unscreened. All electrons are taken to have one mean free path λ, which isn't calculated. Correlations that make electrons heavier are left out.", "These are the figures of the magnetic order that is given, and can change much with that order."], "caution": "The crystal's structure or ground state is in some doubt; see the notes after the results.", "structure": {"cell": {"a": 7.64, "b": 12.106, "c": 7.032, "beta": 104.39}, "sites": [["Sr", "4i", 0.2408, 0, 0.6807], ["Sr", "8j", 0.1707, 0.3478, 0.742], ["Zn", "2a", 0, 0, 0], ["N", "2d", 0, 0.5, 0.5]], "relaxed_in": "r²SCAN+rVV10", "starting_structure": "a calculated one from the Alexandria database"}, "values": {"plasma_frequency_eV": 2.1, "rms_fermi_velocity_1e5_m_per_s": 3.26, "resistivity_times_mean_free_path_1e-16_ohm_m2": 39.5, "lowest_plasma_frequency_eV": 1.69, "highest_plasma_frequency_eV": 2.44, "resistivity_times_mean_free_path_along_best_axis_1e-16_ohm_m2": 29.0, "resistivity_times_mean_free_path_along_worst_axis_1e-16_ohm_m2": 56.2, "spin_polarisation_of_current_percent": 0}, "ground_state": {"method": "r²SCAN+rVV10", "program": "dft", "energy_above_hull_meV_per_atom": 71, "magnetic_order": "ferromagnetic", "kind_of_order_is_decided_in_this_method": false}, "notes_on_the_results": {"notes": ["The plasma frequency is 2.44 eV at 3° from c, 2.10 at 3° from the normal to the bc plane and 1.69 along b, with a root mean square of 2.10.", "The resistivity times λ is 29.0 × 10⁻¹⁶ Ω m² at 4° from c, 42.0 at 4° from the normal to the bc plane and 56.2 along b, with a harmonic mean of 39.5.", "The mean plasma frequency is 1.49 eV for the majority spin and 1.48 eV for the minority spin, which add in squares. In these sums the two spins have 0.35 and 0.27 states per eV and atom, with root-mean-square velocities of 3.09 and 3.48 × 10⁵ m/s. With one relaxation time, the current's spin polarisation is 0%.", "The remaining notes are on the crystal's structure and ground state.", "The magnetic order is undecided, since a rougher run with opposed spins, which are slight within the atomic spheres, ended near or below parallel spins and wasn't followed up. DFT often gives a metal weak moments that the real one lacks, so this one's may not be real."]}, "run_times": {"this_property": ["r²SCAN+rVV10 single point with band energies, 7 runs (8 atoms, 288 k-points, spin-polarised): from 43 s (bands at 193 k-points) to 73 s (bands at 1,369 k-points) on 16 vCPUs (AMD EPYC), summing to 6.4 min.", "BoltzTraP2, band interpolation and Boltzmann transport, 4 runs (8 atoms, 10 bands): from 3 s (75 irreducible k-points) to 11 s (1,369 irreducible k-points) on 4 vCPUs (AMD EPYC), summing to 23 s.", "Together these used 1.7 vCPU-hours."]}}